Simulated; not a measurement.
{"formula": "NaMnSi2O6", "space_group": "C2/c", "property": "effective masses", "method": {"name": "r²SCAN+U without spin–orbit coupling or phonons, as the bare bands' conductivity masses, averaged over each edge's carriers at 300 K", "program": "The DFT code and BoltzTraP2 26.3.1"}, "notes": ["A carrier's mass is the harmonic mean over directions.", "The distance to the next band is the least at one k-point, among the states within 0.1 eV of the edge.", "A density-of-states mass is that of one band with both spins which would hold as many carriers.", "The moments are held in their order, which a real crystal may have lost at 300 K. Another order, even of nearly the same energy, can halve or double a heavy mass.", "These masses can depend strongly on the U, and with the same U two codes differed by a quarter in one of our tests. Real carriers in such a crystal may hop as small polarons, which are left out.", "The remaining notes are on the crystal's structure and ground state.", "In our tests on oxides, the gap in r²SCAN with a U missed measured ones by 0.5 eV on average, and was about as often too wide as too narrow.", "r²SCAN+U can choose the wrong magnetic order, or give one to a crystal that really has none."], "caution": "Some of these results are doubtful; see the notes after them.", "structure": {"cell": {"a": 9.523, "b": 8.618, "c": 5.369, "beta": 105.1}, "sites": [["Na", "4e", 0, 0.2022, 0.25], ["Mn", "4e", 0, 0.5937, 0.25], ["Si", "8f", 0.2055, 0.0885, 0.7522], ["O", "8f", 0.1183, 0.4234, 0.1636], ["O", "8f", 0.1387, 0.2596, 0.695], ["O", "8f", 0.1435, 0.0082, 0.98]], "relaxed_in": "r²SCAN+U (U = 1.7 eV on Mn)", "starting_structure": "a measured one from the Crystallography Open Database"}, "values": {"electron_mass_mₑ": 1.9, "electron_masses_by_direction_mₑ": {"at 3° from a": 1.1, "along b": 1.6, "at 3° from the normal to the ab plane": 12}, "electron_density_of_states_mass_mₑ": 1.6, "effective_density_of_conduction_states_at_300_K_per_cm3": 5.2e+19, "conduction_bottom_at": "Γ", "distance_to_the_next_conduction_band_of_its_spin_eV": 0.0, "distance_to_the_conduction_bottom_of_the_other_spin_eV": 2.23, "hole_mass_mₑ": 6.0, "hole_masses_by_direction_mₑ": {"at 3° from c": 2.5, "along b": 14, "at 3° from the normal to the bc plane": 48}, "hole_density_of_states_mass_mₑ": 5.7, "effective_density_of_valence_states_at_300_K_per_cm3": 3.4e+20, "valence_top_at": "Γ", "distance_to_the_next_valence_band_of_its_spin_eV": 0.22, "distance_to_the_valence_top_of_the_other_spin_eV": 1.32}, "ground_state": {"method": "r²SCAN+U", "program": "dft", "energy_above_hull_meV_per_atom": 0, "magnetic_order": "ferromagnetic"}, "notes_on_the_results": {"notes": ["The gap of these bands, 1.33 eV, is well under HSE06's, 2.95, but HSE06 can overstate the gaps of such compounds, so either may be the nearer."], "on_the_method": {"known_error": "We have no test on magnets or on bands as narrow as its holes', whose masses depend strongly on the functional and the U, and whose real carriers often hop as small polarons."}}, "run_times": {"this_property": ["r²SCAN+U single point with band energies, 6 runs (20 atoms, 256 k-points, spin-polarised): from 17 s (bands at 1 k-point) to 68 s (bands at 320 k-points) on 16 vCPUs (AMD EPYC), summing to 3.6 min.", "BoltzTraP2, band interpolation and Boltzmann transport (20 atoms, 4 bands, 523 irreducible k-points): 6 s on 4 vCPUs (AMD EPYC).", "Together these used 59 vCPU-minutes."]}}